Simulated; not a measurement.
{"formula": "CaYPdGa", "space_group": "F-43m", "property": "orbital make-up of the electronic states", "method": {"name": "r²SCAN, with Löwdin's projections of the states", "program": "our DFT code", "known_error": "In our tests on 61 crystals, our DFT code and VASP agreed within 0.05 eV on a centre and 1 point on a share nine times in ten, but another choice of orbitals often changes a share by 10 to 60% of itself, and typically moves a centre by 0.1 eV, or by 0.3 for an early metal's d and 0.7 for a metal's p."}, "notes": ["Our DFT code projects the states on free atoms' orbitals, made orthogonal by Löwdin's method, and our own script averages over energy, so counts and shares are approximate.", "A shell's centre is the mean energy of the middle 80% of its filled states, over all its element's atoms, and its marks are the means around their 10% and 90% points. Its count includes its share of the bonds, so a formally empty shell has one too.", "Energies are from the Fermi level, and states are counted down to −12 eV, or −17 for Y 4d, Ga 4s and Ga 4p. A shell may have gaps between its marks, so its centre is a mean and needn't be a level. Weight in a distant band can pull a mark far out, and the centre too.", "Densities of states are of both spins, and are converged to about 5%, except beside narrow peaks and in dips. Those at the Fermi level are averaged over about 0.1 eV, so beside a steep edge they take in its tail.", "The rest of the states lies in shells that aren't named, such as most elements' outer s, or in no orbital, as between the atoms. Most metals' empty p shells aren't projected on, so their neighbours' counts and shares take in part of that weight.", "The empty d shell of Ca is projected on for the shares, and not for the counts.", "The d shells of Ca and Y are wide enough to take in part of the neighbours' states, so their weight in the filled states and at the Fermi level can be too high."], "structure": {"cell": {"a": 7.098}, "sites": [["Ca", "4a", 0, 0, 0], ["Y", "4b", 0.5, 0.5, 0.5], ["Pd", "4c", 0.25, 0.25, 0.25], ["Ga", "4d", 0.75, 0.75, 0.75]], "relaxed_in": "r²SCAN", "starting_structure": "a calculated one from the Alexandria database"}, "values": {"filled_shells": {"Y 4d": {"electrons_per_atom": 2.1, "centre_eV": -1.92, "lower_mark_eV": -4.9, "upper_mark_eV": -0.3}, "Pd 4d": {"electrons_per_atom": 9.4, "centre_eV": -2.89, "lower_mark_eV": -3.3, "upper_mark_eV": -2.2}, "Ga 4s": {"electrons_per_atom": 1.4, "centre_eV": -6.12, "lower_mark_eV": -6.9, "upper_mark_eV": -2.8}, "Ga 4p": {"electrons_per_atom": 2.7, "centre_eV": -1.62, "lower_mark_eV": -3.5, "upper_mark_eV": -0.3}}, "states_at_the_fermi_level_per_eV_per_atom": 0.58, "mean_states_per_eV_per_atom_in_ranges_from_the_fermi_level": {"−1.5 to 0 eV": 0.6, "−0.3 to 0 eV": 0.59, "0 to 0.3 eV": 0.58, "0 to 1.5 eV": 0.46}, "shares_at_the_fermi_level_percent": {"Ga 4p": 36, "Y 4d": 30, "Pd 4d": 13, "Ca 3d": 12, "Ga 4s": 1, "the rest": 10}, "states_at_the_fermi_level_per_eV_per_atom_of_its_element": {"Ca 3d": 0.27, "Y 4d": 0.68, "Pd 4d": 0.29, "Ga 4s": 0.019, "Ga 4p": 0.82}}, "ground_state": {"method": "r²SCAN", "program": "our DFT code", "energy_above_hull_meV_per_atom": 111, "magnetic_order": "none"}, "notes_on_the_results": {"notes": ["Within 1.5 eV of the Fermi level the density of states, per eV and atom and averaged over about 0.1 eV, is highest (0.95) at the upper end of that range. Within 1.5 eV of the Fermi level it is lowest (0.18) at +0.85 eV."]}, "run_times": {"this_property": ["Our DFT code, r²SCAN single point with density of states, 2 runs (4 atoms, 9×9×9 k-mesh, 16×16×16 k-mesh for the density of states): 27 to 28 s each on 4 vCPUs (Intel Xeon).", "Of these, the runs added for the analysis of the shells (methods run: r²SCAN) used 1.8 vCPU-minutes.", "Of these, the runs added for the analysis of the Fermi level (methods run: r²SCAN) used 1.9 vCPU-minutes.", "A calculation may also rest on runs that weren't added for it."]}}